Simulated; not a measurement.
{"formula": "ScInO3", "space_group": "P6_3/mmc", "property": "effective masses", "method": {"name": "r²SCAN without spin–orbit coupling or phonons, as the bare bands' conductivity masses, averaged over each edge's carriers at 300 K", "program": "The DFT code and BoltzTraP2 26.3.1", "known_error": "In our tests against HSE06 with spin–orbit coupling, r²SCAN's mean masses were 8% off for the electrons of 12 semiconductors and 13% off for the holes of nine, which were mostly too light."}, "notes": ["A carrier's mass is the harmonic mean over directions.", "The distance to the next band is the least at one k-point, among the states within 0.1 eV of the edge.", "The remaining notes are on the crystal's structure and ground state.", "The gap in r²SCAN is typically 20 to 30% too narrow, by our tests."], "caution": "The crystal's structure or ground state is in some doubt; see the notes after the results.", "values": {"electron_mass_mₑ": 0.32, "electron_masses_by_direction_mₑ": {"in the ab plane": 0.33, "along c": 0.32}, "electron_density_of_states_mass_mₑ": 0.32, "effective_density_of_conduction_states_at_300_K_per_cm3": 4.5e+18, "conduction_bottom_at": "Γ", "distance_to_the_next_conduction_band_eV": 1.05, "hole_mass_mₑ": 2.1, "hole_masses_by_direction_mₑ": {"in the ab plane": 7.0, "along c": 0.85}, "hole_density_of_states_mass_mₑ": 7.1, "effective_density_of_valence_states_at_300_K_per_cm3": 4.7e+20, "valence_top_at": "Γ", "distance_to_the_next_valence_band_eV": 0.03}, "structure": {"cell": {"a": 3.434, "c": 12.532}, "sites": [["Sc", "2c", "1/3", "2/3", 0.25], ["In", "2a", 0, 0, 0], ["O", "2b", 0, 0, 0.25], ["O", "4f", "1/3", "2/3", 0.0814]], "relaxed_in": "r²SCAN", "starting_structure": "a calculated one from the Alexandria database"}, "ground_state": {"method": "r²SCAN", "program": "dft", "energy_above_hull_meV_per_atom": 89, "magnetic_order": "none"}, "notes_on_the_results": {"notes": ["The remaining notes are on the crystal's structure and ground state.", "Another structure of this formula, one from OQMD in space group R-3, lies 52 meV per atom below the crystal."]}, "run_times": {"this_property": ["r²SCAN single point with band energies (10 atoms, 98 k-points, bands at 57 k-points): 10 s on 4 vCPUs (AMD EPYC).", "r²SCAN single point with band energies, 4 runs (10 atoms, 98 k-points): from 7 s (bands at 265 k-points) to 8 s (bands at 320 k-points) on 16 vCPUs (AMD EPYC), summing to 30 s.", "BoltzTraP2, band interpolation and Boltzmann transport (10 atoms, 5 bands, 538 irreducible k-points): 12 s on 4 vCPUs (Intel Xeon).", "Together these used 9.5 vCPU-minutes."]}}